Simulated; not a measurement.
{"formula": "Rb2YBiS4", "space_group": "P2/m", "property": "Bader charges", "method": {"name": "r²SCAN+rVV10, with Bader's analysis of the density", "program": "our DFT code", "known_error": "In our tests on over 100 crystals, our DFT code's and VASP's mean charges of an element differed by 0.01 e in the median, and by about 0.3 e at most, in perchlorates, where our DFT code's match a calculation with all the electrons."}, "notes": ["Sites are numbered by element in the order of the structure's list, and are given only where an element's atoms differ by 0.05 e or more.", "A Bader charge is not an oxidation state: in a salt it's usually smaller, and in an alloy it also counts how the atoms share the space.", "Our own script averages the atoms' charges, and gives any maximum of the density on a bond between two like atoms of a non-metal or metalloid to those atoms.", "The values leave out spin–orbit coupling.", "The remaining notes are on the crystal's structure and ground state.", "Without spin–orbit coupling, the gap in r²SCAN+rVV10 of a compound of Pb, Bi or Po can be far wider than the real one, as it is in PbTe and Bi₂Te₃.", "With spin–orbit coupling a gap in r²SCAN+rVV10 is usually too narrow, so it needn't be nearer the real one than the gap without."], "values": {"mean_charges_e": {"Rb": 0.8, "Y": 2.04, "Bi": 1.39, "S": -1.26}, "charges_of_unlike_sites_e": {"S1": -1.31, "S2": -1.2}, "mean_basin_volumes_Å3": {"Rb": 27.3, "Y": 14.8, "Bi": 22.1, "S": 32.5}}, "structure": {"cell": {"a": 7.122, "b": 4.084, "c": 7.961, "beta": 107.08}, "sites": [["Rb", "1a", 0, 0, 0], ["Rb", "1e", 0.5, 0.5, 0], ["Y", "1f", 0, 0.5, 0.5], ["Bi", "1g", 0.5, 0, 0.5], ["S", "2m", 0.2252, 0, 0.6958], ["S", "2n", 0.2592, 0.5, 0.3001]], "relaxed_in": "r²SCAN+rVV10", "starting_structure": "a calculated one from the Alexandria database"}, "ground_state": {"method": "r²SCAN+rVV10", "program": "our DFT code", "energy_above_hull_meV_per_atom": 0, "magnetic_order": "none"}, "run_times": {"this_property": ["Our DFT code, r²SCAN+rVV10 single point with Bader charges (8 atoms, 168 k-points): 39 s on 4 vCPUs (Intel Xeon)."]}}